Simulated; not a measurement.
{"formula": "Ba6AuP3", "space_group": "P2_1/m", "property": "relaxed structure and formation energy", "method": {"name": "r²SCAN+rVV10", "program": "dft"}, "notes": ["A learned potential took the relaxation's first steps, and DFT finished it. No distortion of lower symmetry was looked for, except any that an order of spins or orbitals brings, so the crystal may be unstable against one.", "The values with spin–orbit coupling rest on a further run, with no atom moved. All the others leave it out.", "The hull is built from a list of measured and predicted phases of these elements, in the same method. Most of those were relaxed by a learned potential and then loosely by DFT, which in a few left the potential's cell as it was.", "In our tests the cohesive energies of 22 transition metals missed by 0.4 eV per atom on average, and a compound carries its elements' errors in proportion.", "A label such as Ba1 counts that element's sites, in the structure's order.", "The formation energy is relative to bcc Ba, fcc Au and black P (measured enthalpies usually start from red P or else from white P, which lies higher).", "Our list of phases has no other structure of this formula, so none was compared."], "caution": "Some of these results are doubtful; see the notes after them.", "structure": {"cell": {"a": 12.753, "b": 4.726, "c": 13.513, "beta": 108.76}, "sites": [["Ba", "2e", 0.0275, 0.25, 0.391], ["Ba", "2e", 0.0961, 0.25, 0.9371], ["Ba", "2e", 0.3793, 0.25, 0.5475], ["Ba", "2e", 0.5835, 0.25, 0.9127], ["Ba", "2e", 0.6874, 0.25, 0.2439], ["Ba", "2e", 0.7604, 0.25, 0.7163], ["Au", "2e", 0.4452, 0.25, 0.3148], ["P", "2e", 0.0694, 0.25, 0.1703], ["P", "2e", 0.3375, 0.25, 0.9156], ["P", "2e", 0.8173, 0.25, 0.4918]], "relaxed_in": "r²SCAN+rVV10", "before_relaxation": {"source": "a calculated one from the Alexandria database", "space_group": "P2_1/m", "cell": {"a": 13.077, "b": 4.77, "c": 13.579, "beta": 108.98}, "sites": [["Ba", "2e", 0.0297, 0.25, 0.393], ["Ba", "2e", 0.0989, 0.25, 0.9391], ["Ba", "2e", 0.3797, 0.25, 0.5452], ["Ba", "2e", 0.5777, 0.25, 0.9103], ["Ba", "2e", 0.6917, 0.25, 0.2429], ["Ba", "2e", 0.7676, 0.25, 0.7191], ["Au", "2e", 0.4443, 0.25, 0.3106], ["P", "2e", 0.063, 0.25, 0.1695], ["P", "2e", 0.3375, 0.25, 0.9179], ["P", "2e", 0.8179, 0.25, 0.4922]]}}, "values": {"formation_energy_eV_per_atom": -1.033, "energy_above_hull_meV_per_atom": 71, "cohesive_energy_eV_per_atom": 3.81, "band_gap_eV": 0.12, "gap_is_direct": false, "least_direct_gap_eV": 0.23, "density_g_per_cm3": 4.8, "volume_Å3_per_atom": 38.56, "magnetic_order": "none", "formation_energy_with_spin_orbit_eV_per_atom": -1.034, "band_gap_with_spin_orbit_eV": 0.15, "least_direct_gap_with_spin_orbit_eV": 0.25, "dimensions_of_bonding": 3, "is_polar": false, "nearest_neighbours_Å": {"Ba–P": 3.14, "Ba–Au": 3.37}, "neighbours": {"Ba1 and Ba2": "4 P at 3.16 to 3.38 Å [BaP₄, with angles of 96 to 140°]", "Ba3": "2 P at 3.36 Å and 3 Au (2 at 3.37 and 1 at 3.51 Å)", "Ba4": "3 P (1 at 3.15 and 2 at 3.24 Å) and 2 Au at 3.80 Å [BaP₃, with angles of 94°]", "Ba5": "3 P (2 at 3.14 and 1 at 3.23 Å) and 1 Au at 3.52 Å [BaP₃, with angles of 97 and 128°]", "Ba6": "3 P (2 at 3.24 and 1 at 3.34 Å) and 2 Au at 3.45 Å [BaP₃, with angles of 94 and 97°]", "Au": "8 Ba at 3.37 to 3.80 Å", "P1": "6 Ba (3 at 3.19, 2 at 3.24 and 1 at 3.28 Å) [PBa₆ octahedron, angles 80 to 101°]", "P2": "6 Ba at 3.14 to 3.24 Å [PBa₆ octahedron, angles 83 to 100°]", "P3": "7 Ba at 3.16 to 3.38 Å"}, "shortest_distances_of_other_pairs_Å": {"Ba–Ba": 3.98}, "lowest_mixture_of_other_formulas": [{"formula": "Ba5P3", "space_group": "P6_3/mcm", "share_of_atoms": 0.436, "formation_energy_eV_per_atom": -1.191, "structure_is_by_analogy": true}, {"formula": "Ba8AuP5", "space_group": "I-4", "share_of_atoms": 0.382, "formation_energy_eV_per_atom": -1.233, "structure_is_from": "Alexandria"}, {"formula": "Ba3Au2", "space_group": "R-3", "share_of_atoms": 0.182, "formation_energy_eV_per_atom": -0.629, "structure_is_from": "the Materials Project"}], "energy_above_that_mixture_meV_per_atom": 71}, "notes_on_the_results": {"notes": ["With a gap as narrow as this crystal's, r²SCAN+rVV10 can put the wrong valley lowest, as it does in Ge.", "Through its 2 to 4 P, each Ba shares edges with 1 to 5 Ba, and corners with 9 to 14 Ba (Ba–P–Ba 74 to 179°). That count leaves out Au.", "No moments survive from a start with parallel spins.", "The band gap is indirect, from a point near k = (0.13, 0.1, −0.2) to a point near k = (0.25, 0, 0.25). At their nearest, the two edges' k-points lie 0.25 Å⁻¹ apart. The least direct gap lies at a point near k = (0.19, 0, 0.25). Here k is in the reciprocal axes of the conventional cell.", "Spin–orbit coupling changes the gap by at most a third, and on average narrows the direct gaps by under a third of the least one, so the bands are taken not to be inverted by it.", "In r²SCAN+rVV10, a gap as narrow as this crystal's is often half the real one, or less."], "on_the_method": {"known_error": "On compounds with a large volume per atom in our tests, it missed measured formation enthalpies by 0.06 eV per atom and volumes by 1.7% on average. Its competing phases and elements may have used any of our builds. Put on one zero, their energies agreed within 0.13 meV per atom in nine of ten, but about one magnetic run in fifty ended in another state."}}, "run_times": {"relaxation_and_ground_state": ["The learned potential PET-MAD, first guess at the structure, which DFT may not use (20 atoms): 15 s on 4 vCPUs (Intel Xeon).", "r²SCAN+rVV10 single point, 3 runs (20 atoms): from 12 s (18 k-points, spin-polarised, light settings) to 17 s (16 k-points, spin-polarised) on 16 vCPUs (AMD EPYC), summing to 44 s.", "r²SCAN+rVV10 single point, 2 runs (20 atoms, 18 k-points): 21 s and 23 s (light settings) on 4 vCPUs (Intel Xeon).", "r²SCAN+rVV10 relaxation, 2 runs (20 atoms): 17 s (56 k-points, 2 steps) and 28 s (24 k-points, 8 steps) on 16 vCPUs (AMD EPYC).", "r²SCAN+rVV10 single point with band energies, 3 runs (20 atoms, 36 k-points): from 11 s (bands at 15 k-points) to 29 s (bands at 72 k-points) on 16 vCPUs (AMD EPYC), summing to 62 s.", "r²SCAN+rVV10+SOC single point with band energies, 2 runs (20 atoms, 18 k-points): 31 s (bands at 15 k-points) and 41 s (with a search for the band edges over many further k-points) on 16 vCPUs (AMD EPYC).", "Together these used 63 vCPU-minutes."]}}